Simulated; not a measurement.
{"formula": "Co(C10H8N2)(C2O4)", "space_group": "C2", "property": "band gap", "method": {"name": "HSE06, without phonons or spin–orbit coupling", "program": "dft", "known_error": "In our tests on 44 magnetic insulators of 3d metals, HSE06 missed the measured gap, mostly an edge of absorption, by 0.7 eV on average, and was usually too wide."}, "notes": ["Whether the gap is direct is judged in the zone of the magnetic cell, which is twice as large as the crystal's primitive cell and folds its bands.", "Excitations within a partly filled d shell can absorb light far below this gap.", "The remaining notes are on the crystal's structure and ground state.", "r²SCAN+rVV10 can choose the wrong magnetic order, or give one to a crystal that really has none."], "structure": {"cell": {"a": 15.517, "b": 5.387, "c": 10.79, "beta": 133.45}, "sites": [["N", "4c", 0.1863, 0, 0.187], ["H", "4c", 0.0835, 0.601, 0.7768], ["H", "4c", 0.0866, 0.4012, 0.3928], ["H", "4c", 0.1934, 0.9078, 0.3791], ["H", "4c", 0.1966, 0.093, 0.0122], ["Co", "2a", 0, 0.9991, 0], ["C", "4c", 0.001, 0.499, 0.0728], ["C", "4c", 0.0653, 0.5009, 0.5652], ["C", "4c", 0.1287, 0.554, 0.7361], ["C", "4c", 0.1305, 0.4478, 0.5225], ["C", "4c", 0.2468, 0.9497, 0.3509], ["C", "4c", 0.2485, 0.0512, 0.1456], ["O", "4c", 0.0021, 0.2917, 0.127], ["O", "4c", 0.0023, 0.7065, 0.1271]], "relaxed_in": "r²SCAN+rVV10", "starting_structure": "a measured one from the Crystallography Open Database"}, "values": {"band_gap_eV": 3.12, "gap_type": "indirect, but nearly direct", "least_direct_gap_eV": 3.14}, "ground_state": {"method": "r²SCAN+rVV10", "program": "dft", "energy_above_hull_meV_per_atom": 207, "band_gap_eV": 1.45, "magnetic_order": "antiferromagnetic"}, "notes_on_the_results": {"notes": ["The remaining notes are on the crystal's structure and ground state.", "The crystal's structure is within 0.1 Å of space group I222.", "The crystal's relaxation began in space group Imm2 with 27 atoms in the primitive cell, and didn't keep that symmetry."]}, "run_times": {"this_property": ["HSE06 single point with band energies (54 atoms, 15 k-points, bands at 6 k-points, spin-polarised): 2.2 min on 32 vCPUs (AMD EPYC)."]}}